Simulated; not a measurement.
{"formula": "CaRuF5", "space_group": "C2/c", "property": "magnetic ordering temperature, exchange couplings and magnons", "method": {"name": "r²SCAN fit to collinear orders' energies, with a classical Monte Carlo", "program": "The DFT code and UppASD 6.0.2", "known_error": "On insulators in our tests, it came within a quarter of the measured ordering temperature for 8 of 17, and was mostly too high."}, "notes": ["The couplings are from the energies of collinear orders, with the relaxed crystal held. 16 runs were made, in cells of up to 28 atoms. The k-meshes have 48 to 100 points.", "The Curie–Weiss temperature is much rougher than an ordering temperature, and can have the wrong sign where couplings compete.", "A coupling's neighbours are the number of such pairs that an atom of its first site has, on average.", "With the same couplings, quantum spins S would have mean-field and Curie–Weiss temperatures (S + 1)/S times as large as these classical ones.", "The remaining notes are on the crystal's structure and ground state.", "r²SCAN can choose the wrong magnetic order, or give one to a crystal that really has none."], "caution": "The crystal's structure or ground state is in some doubt; see the notes after the results.", "values": {"neel_temperature_K": 1.7, "mean_field_temperature_K": 5.1, "curie_weiss_temperature_K": -4.6, "model_keeps_the_order": true, "magnon_bandwidth_meV": null, "mean_spins_with_what_they_induce_μB": {"Ru": 1.0}, "chief_couplings": [{"pair": "Ru–Ru", "distance_Å": 3.86, "neighbours": 2, "spins": "opposed", "J_meV": -0.58}, {"pair": "Ru–Ru", "distance_Å": 5.63, "neighbours": 2, "spins": "opposed", "J_meV": -0.1}, {"pair": "Ru–Ru", "distance_Å": 5.63, "neighbours": 2, "spins": "opposed", "J_meV": 0.05}, {"pair": "Ru–Ru", "distance_Å": 5.63, "neighbours": 4, "spins": "parallel", "J_meV": 0.03}, {"pair": "Ru–Ru", "distance_Å": 6.58, "neighbours": 2, "spins": "parallel", "J_meV": -0.03}, {"pair": "Ru–Ru", "distance_Å": 7.62, "neighbours": 4, "spins": "opposed", "J_meV": 0.0}, {"pair": "Ru–Ru", "distance_Å": 7.71, "neighbours": 2, "spins": "parallel", "J_meV": 0.01}]}, "structure": {"cell": {"a": 9.15, "b": 6.576, "c": 7.714, "beta": 114.95}, "sites": [["Ca", "4e", 0, 0.4579, 0.25], ["Ru", "4a", 0, 0, 0], ["F", "4e", 0, 0.1017, 0.25], ["F", "8f", 0.0106, 0.2995, 0.9697], ["F", "8f", 0.2351, 0.0201, 0.6216]], "relaxed_in": "r²SCAN", "starting_structure": "a calculated one from the Open Quantum Materials Database"}, "ground_state": {"method": "r²SCAN", "program": "dft", "energy_above_hull_meV_per_atom": 35, "magnetic_order": "antiferromagnetic"}, "notes_on_the_results": {"notes": ["They are fitted to E = −Σ J e·e over pairs of unit vectors, so a positive J favours parallel spins. There are 7 couplings, out to 7.7 Å, which take in those of longer bonds. The fit misses the energies by 0.00 meV per spin, where those energies span 1.3 meV per spin.", "All of one atom's couplings add up to: Ru +1.33 meV. In such a sum each counts as positive where it favours this order. In the model, parallel spins lie 1.3 meV per spin above this order, with the structure held.", "Cooled in UppASD, the model ends in a spiral or canted state, under 0.01 meV per spin below this order. That gain is only 0.2% of the cooled state's energy. In that state the Ru–Ru pairs at 5.63 Å that are opposed in this order have a mean cosine of −0.87, and the Ru–Ru pairs at 6.58 Å that are parallel in this order have a mean cosine of +0.50. That is so near to this order that it counts as the same.", "Since this order isn't stable in the model, it has no magnons.", "The remaining notes are on the crystal's structure and ground state.", "The crystal's relaxation moved far from the starting structure.", "Without a U, the gap in r²SCAN of a compound with moments on an open d shell can be several times too narrow.", "The ground state leaves out spin–orbit coupling, which is strong on Ru, and can change or remove the moments, and with them the order and any gap."]}, "run_times": {"this_property": ["r²SCAN single point, 16 runs (spin-polarised): from 11 s (14 atoms, 100 k-points) to 34 s (28 atoms, 56 k-points) on 16 vCPUs, summing to 5.5 min.", "UppASD, classical Heisenberg Monte Carlo temperature scan with the model's ground state (4 spins and 36 couplings per cell, supercells of some thousands of spins): 29 s on 16 vCPUs (AMD EPYC).", "Together these used 96 vCPU-minutes."]}}